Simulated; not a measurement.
{"material": "amorphous Zr₀.₈Tm₀.₂O₁.₉ on GaN", "family": "amorphous insulators on GaN and silicon carbide", "design": {"channel": "GaN", "host": "Zr", "guest": "Tm", "share": 0.2, "nitrogen": 0}, "what": "one periodic stack of amorphous Zr₀.₈Tm₀.₂O₁.₉ and GaN(0001), with two interfaces", "formula": "Ga120Tm8Zr32H18N120O85", "method": "Quenched from the melt with the learned potential PET-MAD, and partly relaxed in r²SCAN (our DFT code) with the channel's inner planes held. The barriers use this stack's line-up, HSE06 edges for the channel, and dielectric-dependent PBE0 edges for the vibrating glass. The channel is two mirrored halves, whose backs are capped with hydrogen and face each other across a gap.", "check_against_measurements": {"summary": "Barriers for holes were compared with 18 photoemission values from three groups, mostly of simple oxides on GaN. A change of insulator within one group's values was 0.63 eV off, against 1.03 eV for predicting no change, but among the metal oxides alone it was hardly better than predicting no change. Barriers for electrons failed the same check (1.6 eV off, no better than no change), and oxynitrides, the interface's own dipole and the other properties are unchecked.", "properties": {"barrier for holes": {"bar": "missed, with an error in a change of 0.63 eV, where 0.5 was allowed and predicting no change gives 1.03", "least_change_taken_as_resolved": "0.65 eV"}}, "failed": {"barrier for electrons": "an error in a change of 1.63 eV, against a bar of 0.50 and 1.60 for predicting no change"}}, "known_limit": "Against 12 measured cases on GaN and SiC, ten of this method's conduction edges were within about 0.8 eV, as often high as low. MgO's was about 3 eV too low, and that of an oxide of Al and Ti 1.5 eV too high. So a change in the barrier for electrons between insulators was no better than predicting none. Where our DFT code holds a lanthanide's 4f shell in the core, it uses pslibrary's PAW files with an added f projector. That projector was set by agreement with VASP, so a repeat in VASP isn't wholly independent.", "caveats": ["The learned potential treated Tm as Lu. DFT has Tm with its 4f shell in the core, so the edges leave out any 4f levels.", "By our own rule, a cell is partly crystallised if its cations' strongest Bragg peak is over half a perfect crystal's. Glassy ones have 0.15 to 0.4 of it, and some lie between.", "The hybrid's gaps of these glasses can miss those of real films by about 2 eV either way. Silica's is 9.9 eV against a measured 8.9 (Afanas'ev and Stesmans, 2000), and MgO's barriers on GaN are 2.3 eV for holes and 0.1 for electrons, against a measured 1.2 and 2.8 (Supardan and colleagues, 2019)."], "against_photoemission": "This very pair wasn't compared. In the check's ZrO₂ on GaN, the insulator's conduction edge over the channel's valence edge is 0.32 eV below one group's measured value, and the barrier for holes is 0.75 eV above one group's measured value. This design may miss by another amount.", "quench_ps": 13.8, "partly_crystallised": false, "strongest_bragg_peak_of_the_cations": 0.38, "barriers_ev": {"electrons": 1.923, "holes": 0.526}, "r2scan_gap_at_one_k_point_ev": 2.427, "largest_force_left_ev_angstrom": 0.045, "structure_from_learned_potential": {"lattice_angstrom": [[9.567, 5.524, 0.0], [-9.567, 5.524, 0.0], [0.0, 0.0, 46.852]], "sites_fractional": [["Ga", 0.008, 0.506, 0.5983], ["Ga", 0.1693, 0.8347, 0.5972], ["Ga", 0.0075, 0.0021, 0.5969], ["Ga", 0.1695, 0.3329, 0.5988], ["Ga", 0.3373, 0.6693, 0.6001], ["Ga", 0.3402, 0.1675, 0.6002], ["Ga", 0.5028, 0.5002, 0.6002], ["Ga", 0.6726, 0.8353, 0.5909], ["Ga", 0.5101, 0.004, 0.6018], ["Ga", 0.6759, 0.337, 0.6003], ["Ga", 0.8426, 0.6696, 0.5978], ["Ga", 0.8372, 0.1697, 0.5987], ["N", 0.1747, 0.6704, 0.5844], ["N", 0.3423, 0.0015, 0.5865], ["N", 0.1741, 0.1686, 0.5846], ["N", 0.3365, 0.5029, 0.586], ["N", 0.5045, 0.8354, 0.5855], ["N", 0.5081, 0.3361, 0.5862], ["N", 0.6711, 0.6665, 0.5856], ["N", 0.8388, 0.0033, 0.5843], ["N", 0.6707, 0.1691, 0.5856], ["N", 0.8384, 0.5015, 0.5847], ["N", 0.004, 0.8357, 0.5834], ["N", 0.0043, 0.3362, 0.5854], ["Ga", 0.1677, 0.667, 0.5432], ["Ga", 0.3351, 0.001, 0.5442], ["Ga", 0.1687, 0.1676, 0.5433], ["Ga", 0.3335, 0.5005, 0.544], ["Ga", 0.4983, 0.8337, 0.5431], ["Ga", 0.5013, 0.3333, 0.5442], ["Ga", 0.6667, 0.6641, 0.5428], ["Ga", 0.8358, 0.0024, 0.5422], ["Ga", 0.6665, 0.1671, 0.5439], ["Ga", 0.8335, 0.4991, 0.5434], ["Ga", 0.0005, 0.8334, 0.5425], ["Ga", 0.0007, 0.3341, 0.5436], ["N", 0.0, 0.5, 0.5298], ["N", 0.1667, 0.8333, 0.5298], ["N", 0.0, 0.0, 0.5298], ["N", 0.1667, 0.3333, 0.5298], ["N", 0.3333, 0.6667, 0.5298], ["N", 0.3333, 0.1667, 0.5298], ["N", 0.5, 0.5, 0.5298], ["N", 0.6667, 0.8333, 0.5298], ["N", 0.5, 0.0, 0.5298], ["N", 0.6667, 0.3333, 0.5298], ["N", 0.8333, 0.6667, 0.5298], ["N", 0.8333, 0.1667, 0.5298], ["Ga", 0.0, 0.5, 0.488], ["Ga", 0.1667, 0.8333, 0.488], ["Ga", 0.0, 0.0, 0.488], ["Ga", 0.1667, 0.3333, 0.488], ["Ga", 0.3333, 0.6667, 0.488], ["Ga", 0.3333, 0.1667, 0.488], ["Ga", 0.5, 0.5, 0.488], ["Ga", 0.6667, 0.8333, 0.488], ["Ga", 0.5, 0.0, 0.488], ["Ga", 0.6667, 0.3333, 0.488], ["Ga", 0.8333, 0.6667, 0.488], ["Ga", 0.8333, 0.1667, 0.488], ["N", 0.1667, 0.6667, 0.4743], ["N", 0.3333, 1.0, 0.4743], ["N", 0.1667, 0.1667, 0.4743], ["N", 0.3333, 0.5, 0.4743], ["N", 0.5, 0.8333, 0.4743], ["N", 0.5, 0.3333, 0.4743], ["N", 0.6667, 0.6667, 0.4743], ["N", 0.8333, 1.0, 0.4743], ["N", 0.6667, 0.1667, 0.4743], ["N", 0.8333, 0.5, 0.4743], ["N", 0.0, 0.8333, 0.4743], ["N", 1.0, 0.3333, 0.4743], ["Ga", 0.1667, 0.6667, 0.4326], ["Ga", 0.3333, 1.0, 0.4326], ["Ga", 0.1667, 0.1667, 0.4326], ["Ga", 0.3333, 0.5, 0.4326], ["Ga", 0.5, 0.8333, 0.4326], ["Ga", 0.5, 0.3333, 0.4326], ["Ga", 0.6667, 0.6667, 0.4326], ["Ga", 0.8333, 1.0, 0.4326], ["Ga", 0.6667, 0.1667, 0.4326], ["Ga", 0.8333, 0.5, 0.4326], ["Ga", 0.0, 0.8333, 0.4326], ["Ga", 1.0, 0.3333, 0.4326], ["N", 0.0, 0.5, 0.4189], ["N", 0.1667, 0.8333, 0.4189], ["N", 0.0, 0.0, 0.4189], ["N", 0.1667, 0.3333, 0.4189], ["N", 0.3333, 0.6667, 0.4189], ["N", 0.3333, 0.1667, 0.4189], ["N", 0.5, 0.5, 0.4189], ["N", 0.6667, 0.8333, 0.4189], ["N", 0.5, 0.0, 0.4189], ["N", 0.6667, 0.3333, 0.4189], ["N", 0.8333, 0.6667, 0.4189], ["N", 0.8333, 0.1667, 0.4189], ["Ga", 0.0, 0.5, 0.3771], ["Ga", 0.1667, 0.8333, 0.3771], ["Ga", 0.0, 0.0, 0.3771], ["Ga", 0.1667, 0.3333, 0.3771], ["Ga", 0.3333, 0.6667, 0.3771], ["Ga", 0.3333, 0.1667, 0.3771], ["Ga", 0.5, 0.5, 0.3771], ["Ga", 0.6667, 0.8333, 0.3771], ["Ga", 0.5, 0.0, 0.3771], ["Ga", 0.6667, 0.3333, 0.3771], ["Ga", 0.8333, 0.6667, 0.3771], ["Ga", 0.8333, 0.1667, 0.3771], ["N", 0.1667, 0.6667, 0.3635], ["N", 0.3333, 1.0, 0.3635], ["N", 0.1667, 0.1667, 0.3635], ["N", 0.3333, 0.5, 0.3635], ["N", 0.5, 0.8333, 0.3635], ["N", 0.5, 0.3333, 0.3635], ["N", 0.6667, 0.6667, 0.3635], ["N", 0.8333, 1.0, 0.3635], ["N", 0.6667, 0.1667, 0.3635], ["N", 0.8333, 0.5, 0.3635], ["N", 0.0, 0.8333, 0.3635], ["N", 1.0, 0.3333, 0.3635], ["H", 0.3333, 1.0, 0.3417], ["H", 0.1667, 0.1667, 0.3417], ["H", 0.3333, 0.5, 0.3417], ["H", 0.5, 0.8333, 0.3417], ["H", 0.6667, 0.6667, 0.3417], ["H", 0.6667, 0.1667, 0.3417], ["H", 0.8333, 0.5, 0.3417], ["H", 0.0, 0.8333, 0.3417], ["H", 1.0, 0.3333, 0.3417], ["Ga", 0.9957, 0.4986, 0.001], ["Ga", 0.1613, 0.8313, 0.0005], ["Ga", 0.9976, 0.9995, 0.0004], ["Ga", 0.1646, 0.3344, 0.0013], ["Ga", 0.331, 0.6664, 0.0017], ["Ga", 0.3275, 0.1683, 0.0006], ["Ga", 0.4977, 0.5015, 0.9992], ["Ga", 0.6666, 0.8359, 0.0007], ["Ga", 0.4983, 0.0012, 0.0007], ["Ga", 0.6609, 0.332, 0.9995], ["Ga", 0.8301, 0.6674, 0.999], ["Ga", 0.8308, 0.1679, 0.0018], ["N", 0.1633, 0.6662, 0.0137], ["N", 0.328, 0.9992, 0.0136], ["N", 0.1616, 0.1665, 0.0142], ["N", 0.3328, 0.5002, 0.0142], ["N", 0.4989, 0.8344, 0.0137], ["N", 0.4961, 0.3342, 0.0131], ["N", 0.6653, 0.6676, 0.0134], ["N", 0.8319, 0.0009, 0.0141], ["N", 0.6625, 0.168, 0.0143], ["N", 0.829, 0.5001, 0.0131], ["N", 0.996, 0.8319, 0.0136], ["N", 0.9985, 0.3353, 0.0146], ["Ga", 0.1663, 0.6667, 0.0557], ["Ga", 0.3326, 0.9998, 0.0553], ["Ga", 0.1659, 0.1663, 0.0557], ["Ga", 0.3337, 0.4997, 0.0557], ["Ga", 0.5003, 0.8338, 0.0556], ["Ga", 0.4998, 0.3338, 0.0551], ["Ga", 0.6666, 0.6666, 0.0552], ["Ga", 0.8334, 0.0, 0.0556], ["Ga", 0.666, 0.1671, 0.0556], ["Ga", 0.8326, 0.5001, 0.0551], ["Ga", 0.9994, 0.8328, 0.0554], ["Ga", 0.0001, 0.3337, 0.0559], ["N", 0.0, 0.5, 0.0691], ["N", 0.1667, 0.8333, 0.0691], ["N", 0.0, 0.0, 0.0691], ["N", 0.1667, 0.3333, 0.0691], ["N", 0.3333, 0.6667, 0.0691], ["N", 0.3333, 0.1667, 0.0691], ["N", 0.5, 0.5, 0.0691], ["N", 0.6667, 0.8333, 0.0691], ["N", 0.5, 0.0, 0.0691], ["N", 0.6667, 0.3333, 0.0691], ["N", 0.8333, 0.6667, 0.0691], ["N", 0.8333, 0.1667, 0.0691], ["Ga", 0.0, 0.5, 0.1109], ["Ga", 0.1667, 0.8333, 0.1109], ["Ga", 0.0, 0.0, 0.1109], ["Ga", 0.1667, 0.3333, 0.1109], ["Ga", 0.3333, 0.6667, 0.1109], ["Ga", 0.3333, 0.1667, 0.1109], ["Ga", 0.5, 0.5, 0.1109], ["Ga", 0.6667, 0.8333, 0.1109], ["Ga", 0.5, 0.0, 0.1109], ["Ga", 0.6667, 0.3333, 0.1109], ["Ga", 0.8333, 0.6667, 0.1109], ["Ga", 0.8333, 0.1667, 0.1109], ["N", 0.1667, 0.6667, 0.1245], ["N", 0.3333, 1.0, 0.1245], ["N", 0.1667, 0.1667, 0.1245], ["N", 0.3333, 0.5, 0.1245], ["N", 0.5, 0.8333, 0.1245], ["N", 0.5, 0.3333, 0.1245], ["N", 0.6667, 0.6667, 0.1245], ["N", 0.8333, 1.0, 0.1245], ["N", 0.6667, 0.1667, 0.1245], ["N", 0.8333, 0.5, 0.1245], ["N", 0.0, 0.8333, 0.1245], ["N", 1.0, 0.3333, 0.1245], ["Ga", 0.1667, 0.6667, 0.1663], ["Ga", 0.3333, 1.0, 0.1663], ["Ga", 0.1667, 0.1667, 0.1663], ["Ga", 0.3333, 0.5, 0.1663], ["Ga", 0.5, 0.8333, 0.1663], ["Ga", 0.5, 0.3333, 0.1663], ["Ga", 0.6667, 0.6667, 0.1663], ["Ga", 0.8333, 1.0, 0.1663], ["Ga", 0.6667, 0.1667, 0.1663], ["Ga", 0.8333, 0.5, 0.1663], ["Ga", 0.0, 0.8333, 0.1663], ["Ga", 1.0, 0.3333, 0.1663], ["N", 0.0, 0.5, 0.18], ["N", 0.1667, 0.8333, 0.18], ["N", 0.0, 0.0, 0.18], ["N", 0.1667, 0.3333, 0.18], ["N", 0.3333, 0.6667, 0.18], ["N", 0.3333, 0.1667, 0.18], ["N", 0.5, 0.5, 0.18], ["N", 0.6667, 0.8333, 0.18], ["N", 0.5, 0.0, 0.18], ["N", 0.6667, 0.3333, 0.18], ["N", 0.8333, 0.6667, 0.18], ["N", 0.8333, 0.1667, 0.18], ["Ga", 0.0, 0.5, 0.2217], ["Ga", 0.1667, 0.8333, 0.2217], ["Ga", 0.0, 0.0, 0.2217], ["Ga", 0.1667, 0.3333, 0.2217], ["Ga", 0.3333, 0.6667, 0.2217], ["Ga", 0.3333, 0.1667, 0.2217], ["Ga", 0.5, 0.5, 0.2217], ["Ga", 0.6667, 0.8333, 0.2217], ["Ga", 0.5, 0.0, 0.2217], ["Ga", 0.6667, 0.3333, 0.2217], ["Ga", 0.8333, 0.6667, 0.2217], ["Ga", 0.8333, 0.1667, 0.2217], ["N", 0.1667, 0.6667, 0.2354], ["N", 0.3333, 1.0, 0.2354], ["N", 0.1667, 0.1667, 0.2354], ["N", 0.3333, 0.5, 0.2354], ["N", 0.5, 0.8333, 0.2354], ["N", 0.5, 0.3333, 0.2354], ["N", 0.6667, 0.6667, 0.2354], ["N", 0.8333, 1.0, 0.2354], ["N", 0.6667, 0.1667, 0.2354], ["N", 0.8333, 0.5, 0.2354], ["N", 0.0, 0.8333, 0.2354], ["N", 1.0, 0.3333, 0.2354], ["H", 0.3333, 1.0, 0.2572], ["H", 0.1667, 0.1667, 0.2572], ["H", 0.3333, 0.5, 0.2572], ["H", 0.5, 0.8333, 0.2572], ["H", 0.6667, 0.6667, 0.2572], ["H", 0.6667, 0.1667, 0.2572], ["H", 0.8333, 0.5, 0.2572], ["H", 0.0, 0.8333, 0.2572], ["H", 1.0, 0.3333, 0.2572], ["Zr", 0.9952, 0.1531, 0.6637], ["O", 0.1515, 0.4974, 0.8597], ["Zr", 0.3257, 0.0067, 0.9437], ["O", 0.9615, 0.7988, 0.9068], ["Zr", 0.1993, 0.7225, 0.6637], ["O", 0.8639, 0.4646, 0.8022], ["O", 0.5682, 0.2561, 0.7796], ["Tm", 0.6318, 0.5691, 0.703], ["O", 0.3826, 0.051, 0.9032], ["O", 0.6954, 0.4673, 0.7386], ["O", 0.6735, 0.005, 0.6893], ["O", 0.2835, 0.1097, 0.7316], ["Zr", 0.6362, 0.5833, 0.8343], ["Zr", 0.7987, 0.2977, 0.9359], ["Zr", 0.216, 0.707, 0.7726], ["Zr", 0.4274, 0.2989, 0.7961], ["Zr", 0.3289, 0.65, 0.8774], ["O", 0.1202, 0.9685, 0.8464], ["Zr", 0.9355, 0.1727, 0.7685], ["O", 0.2867, 0.2758, 0.8409], ["O", 0.0287, 0.5406, 0.6371], ["O", 0.5681, 0.3692, 0.8312], ["O", 0.1603, 0.3407, 0.962], ["O", 0.7191, 0.3443, 0.6397], ["O", 0.5193, 0.3666, 0.8994], ["O", 0.3698, 0.8198, 0.6915], ["O", 0.9275, 0.0057, 0.7974], ["O", 0.9934, 0.3201, 0.9161], ["O", 0.6498, 0.698, 0.7377], ["O", 0.1063, 0.8018, 0.7938], ["O", 0.8376, 0.6762, 0.9587], ["O", 0.2466, 0.1022, 0.7949], ["Zr", 0.5339, 0.8379, 0.6685], ["O", 0.8845, 0.0224, 0.9105], ["Zr", 0.5144, 0.9953, 0.8818], ["O", 0.4847, 0.4924, 0.6387], ["O", 0.6124, 0.7254, 0.6797], ["O", 0.7843, 0.369, 0.696], ["Zr", 0.1327, 0.9529, 0.7616], ["O", 0.4793, 0.0035, 0.9618], ["Tm", 0.8583, 0.6001, 0.7678], ["O", 0.92, 0.2495, 0.6883], ["O", 0.612, 0.8057, 0.7995], ["Zr", 0.9984, 0.6654, 0.9326], ["O", 0.4492, 0.4975, 0.8071], ["O", 0.6741, 0.0251, 0.8564], ["O", 0.4265, 0.3894, 0.7001], ["O", 0.8258, 0.5923, 0.8502], ["O", 0.7052, 0.6218, 0.7945], ["O", 0.2361, 0.8613, 0.744], ["Zr", 0.9502, 0.7902, 0.8632], ["Zr", 0.7082, 0.1772, 0.6693], ["O", 0.6608, 0.3429, 0.9594], ["Zr", 0.3571, 0.9906, 0.711], ["O", 0.8258, 0.1852, 0.9636], ["O", 0.5117, 0.0492, 0.7415], ["O", 0.3498, 0.1789, 0.6392], ["Tm", 0.6994, 0.2733, 0.8179], ["Zr", 0.4975, 0.6905, 0.9365], ["O", 0.7432, 0.1102, 0.8003], ["O", 0.1647, 0.8777, 0.6866], ["O", 0.9968, 0.5038, 0.9604], ["O", 0.9369, 0.9698, 0.6875], ["Zr", 0.9812, 0.4145, 0.7198], ["Tm", 0.8678, 0.1842, 0.8791], ["O", 0.8581, 0.3355, 0.8514], ["O", 0.3644, 0.8307, 0.8579], ["O", 0.1622, 0.5802, 0.8077], ["Zr", 0.1588, 0.4925, 0.9366], ["O", 0.8442, 0.1598, 0.6376], ["Zr", 0.8327, 0.8556, 0.9332], ["O", 0.052, 0.0927, 0.7472], ["Zr", 0.8672, 0.5164, 0.6626], ["Tm", 0.2538, 0.4584, 0.8246], ["O", 0.3944, 0.3919, 0.7596], ["Zr", 0.642, 0.2647, 0.7342], ["Zr", 0.5317, 0.6317, 0.7722], ["O", 0.7675, 0.0082, 0.7509], ["O", 0.5137, 0.521, 0.9596], ["Zr", 0.343, 0.3278, 0.6597], ["O", 0.0956, 0.3404, 0.7394], ["O", 0.3501, 0.7077, 0.6395], ["O", 0.8236, 0.4925, 0.9173], ["O", 0.6889, 0.1624, 0.905], ["O", 0.0364, 0.5722, 0.7502], ["O", 0.4282, 0.0883, 0.8496], ["O", 0.3287, 0.6499, 0.9623], ["Zr", 0.6375, 0.4851, 0.9306], ["O", 0.1701, 0.2338, 0.6887], ["O", 0.942, 0.8088, 0.7493], ["Zr", 0.9926, 0.5292, 0.8366], ["O", 0.9972, 0.9947, 0.6359], ["O", 0.858, 0.6713, 0.6367], ["O", 0.1455, 0.828, 0.636], ["O", 0.0541, 0.5706, 0.6889], ["O", 0.0962, 0.2802, 0.801], ["O", 0.9444, 0.0933, 0.8502], ["Zr", 0.9899, 0.8464, 0.6646], ["Zr", 0.368, 0.214, 0.8762], ["O", 0.1479, 0.6447, 0.9126], ["O", 0.5342, 0.1649, 0.6944], ["O", 0.8516, 0.6643, 0.6884], ["O", 0.9868, 0.9902, 0.9607], ["O", 0.095, 0.7305, 0.8524], ["O", 0.7777, 0.7972, 0.8478], ["O", 0.3751, 0.8897, 0.798], ["O", 0.1631, 0.3065, 0.6379], ["O", 0.2104, 0.1689, 0.9003], ["O", 0.3037, 0.1538, 0.9614], ["Tm", 0.8358, 0.8974, 0.7272], ["O", 0.4831, 0.8205, 0.9061], ["Zr", 0.097, 0.1188, 0.8239], ["Zr", 0.2427, 0.2715, 0.7291], ["Zr", 0.7616, 0.9548, 0.8253], ["O", 0.669, 0.8336, 0.9605], ["O", 0.3992, 0.705, 0.7621], ["O", 0.3309, 0.5352, 0.913], ["Zr", 0.2638, 0.9015, 0.8301], ["Tm", 0.0804, 0.1688, 0.9321], ["O", 0.1535, 0.827, 0.9596], ["Tm", 0.5639, 0.9474, 0.7729], ["O", 0.8245, 0.2799, 0.7477], ["O", 0.4479, 0.6027, 0.8547], ["O", 0.6592, 0.6747, 0.9155], ["O", 0.5565, 0.0055, 0.64]]}, "structure_after_r2scan": {"lattice_angstrom": [[9.567, 5.524, 0.0], [-9.567, 5.524, 0.0], [0.0, 0.0, 46.852]], "sites_fractional": [["Ga", 0.0061, 0.504, 0.5984], ["Ga", 0.1677, 0.8327, 0.5975], ["Ga", 0.006, 0.0001, 0.5972], ["Ga", 0.1669, 0.3302, 0.5989], ["Ga", 0.3356, 0.6667, 0.6001], ["Ga", 0.3379, 0.1656, 0.6004], ["Ga", 0.5006, 0.498, 0.6007], ["Ga", 0.6719, 0.8344, 0.5911], ["Ga", 0.5083, 0.0009, 0.6021], ["Ga", 0.6738, 0.3339, 0.6004], ["Ga", 0.8412, 0.6675, 0.5979], ["Ga", 0.8352, 0.1673, 0.5988], ["N", 0.1733, 0.6686, 0.5844], ["N", 0.3409, 0.9998, 0.5867], ["N", 0.1725, 0.1667, 0.5845], ["N", 0.3348, 0.5004, 0.586], ["N", 0.5029, 0.8332, 0.5855], ["N", 0.5065, 0.3343, 0.5863], ["N", 0.6692, 0.6645, 0.5857], ["N", 0.8381, 0.0019, 0.5841], ["N", 0.6685, 0.1661, 0.5856], ["N", 0.8367, 0.4992, 0.5847], ["N", 0.003, 0.834, 0.5834], ["N", 0.0023, 0.3342, 0.5854], ["Ga", 0.1674, 0.6667, 0.5434], ["Ga", 0.3349, 0.0007, 0.5445], ["Ga", 0.1684, 0.1672, 0.5435], ["Ga", 0.3332, 0.5001, 0.5442], ["Ga", 0.4979, 0.8336, 0.5432], ["Ga", 0.5011, 0.3331, 0.5445], ["Ga", 0.6666, 0.6639, 0.5431], ["Ga", 0.8358, 0.0024, 0.5424], ["Ga", 0.6663, 0.1668, 0.5441], ["Ga", 0.8334, 0.4989, 0.5436], ["Ga", 0.0005, 0.8334, 0.5427], ["Ga", 0.0007, 0.3339, 0.5438], ["N", 0.0, 0.5, 0.5298], ["N", 0.1667, 0.8333, 0.5298], ["N", 0.0, 0.0, 0.5298], ["N", 0.1667, 0.3333, 0.5298], ["N", 0.3333, 0.6667, 0.5298], ["N", 0.3333, 0.1667, 0.5298], ["N", 0.5, 0.5, 0.5298], ["N", 0.6667, 0.8333, 0.5298], ["N", 0.5, 0.0, 0.5298], ["N", 0.6667, 0.3333, 0.5298], ["N", 0.8333, 0.6667, 0.5298], ["N", 0.8333, 0.1667, 0.5298], ["Ga", 0.0, 0.5, 0.488], ["Ga", 0.1667, 0.8333, 0.488], ["Ga", 0.0, 0.0, 0.488], ["Ga", 0.1667, 0.3333, 0.488], ["Ga", 0.3333, 0.6667, 0.488], ["Ga", 0.3333, 0.1667, 0.488], ["Ga", 0.5, 0.5, 0.488], ["Ga", 0.6667, 0.8333, 0.488], ["Ga", 0.5, 0.0, 0.488], ["Ga", 0.6667, 0.3333, 0.488], ["Ga", 0.8333, 0.6667, 0.488], ["Ga", 0.8333, 0.1667, 0.488], ["N", 0.1667, 0.6667, 0.4743], ["N", 0.3333, 1.0, 0.4743], ["N", 0.1667, 0.1667, 0.4743], ["N", 0.3333, 0.5, 0.4743], ["N", 0.5, 0.8333, 0.4743], ["N", 0.5, 0.3333, 0.4743], ["N", 0.6667, 0.6667, 0.4743], ["N", 0.8333, 1.0, 0.4743], ["N", 0.6667, 0.1667, 0.4743], ["N", 0.8333, 0.5, 0.4743], ["N", 0.0, 0.8333, 0.4743], ["N", 1.0, 0.3333, 0.4743], ["Ga", 0.1667, 0.6667, 0.4326], ["Ga", 0.3333, 1.0, 0.4326], ["Ga", 0.1667, 0.1667, 0.4326], ["Ga", 0.3333, 0.5, 0.4326], ["Ga", 0.5, 0.8333, 0.4326], ["Ga", 0.5, 0.3333, 0.4326], ["Ga", 0.6667, 0.6667, 0.4326], ["Ga", 0.8333, 1.0, 0.4326], ["Ga", 0.6667, 0.1667, 0.4326], ["Ga", 0.8333, 0.5, 0.4326], ["Ga", 0.0, 0.8333, 0.4326], ["Ga", 1.0, 0.3333, 0.4326], ["N", 0.0, 0.5, 0.4189], ["N", 0.1667, 0.8333, 0.4189], ["N", 0.0, 0.0, 0.4189], ["N", 0.1667, 0.3333, 0.4189], ["N", 0.3333, 0.6667, 0.4189], ["N", 0.3333, 0.1667, 0.4189], ["N", 0.5, 0.5, 0.4189], ["N", 0.6667, 0.8333, 0.4189], ["N", 0.5, 0.0, 0.4189], ["N", 0.6667, 0.3333, 0.4189], ["N", 0.8333, 0.6667, 0.4189], ["N", 0.8333, 0.1667, 0.4189], ["Ga", 0.0, 0.5, 0.3771], ["Ga", 0.1667, 0.8333, 0.3771], ["Ga", 0.0, 0.0, 0.3771], ["Ga", 0.1667, 0.3333, 0.3771], ["Ga", 0.3333, 0.6667, 0.3771], ["Ga", 0.3333, 0.1667, 0.3771], ["Ga", 0.5, 0.5, 0.3771], ["Ga", 0.6667, 0.8333, 0.3771], ["Ga", 0.5, 0.0, 0.3771], ["Ga", 0.6667, 0.3333, 0.3771], ["Ga", 0.8333, 0.6667, 0.3771], ["Ga", 0.8333, 0.1667, 0.3771], ["N", 0.1667, 0.6667, 0.3635], ["N", 0.3333, 1.0, 0.3635], ["N", 0.1667, 0.1667, 0.3635], ["N", 0.3333, 0.5, 0.3635], ["N", 0.5, 0.8333, 0.3635], ["N", 0.5, 0.3333, 0.3635], ["N", 0.6667, 0.6667, 0.3635], ["N", 0.8333, 1.0, 0.3635], ["N", 0.6667, 0.1667, 0.3635], ["N", 0.8333, 0.5, 0.3635], ["N", 0.0, 0.8333, 0.3635], ["N", 1.0, 0.3333, 0.3635], ["H", 0.3333, 1.0, 0.3417], ["H", 0.1667, 0.1667, 0.3417], ["H", 0.3333, 0.5, 0.3417], ["H", 0.5, 0.8333, 0.3417], ["H", 0.6667, 0.6667, 0.3417], ["H", 0.6667, 0.1667, 0.3417], ["H", 0.8333, 0.5, 0.3417], ["H", 0.0, 0.8333, 0.3417], ["H", 1.0, 0.3333, 0.3417], ["Ga", 0.995, 0.4984, 0.001], ["Ga", 0.1611, 0.8313, 0.9999], ["Ga", 0.9967, 0.9987, 0.0003], ["Ga", 0.1639, 0.3339, 0.0014], ["Ga", 0.3307, 0.6659, 0.0013], ["Ga", 0.326, 0.1678, 0.0001], ["Ga", 0.4973, 0.501, 0.9987], ["Ga", 0.6653, 0.8353, 0.0001], ["Ga", 0.4971, 0.0016, 0.0003], ["Ga", 0.6602, 0.3314, 0.9992], ["Ga", 0.8296, 0.6668, 0.9988], ["Ga", 0.83, 0.1675, 0.0017], ["N", 0.1633, 0.6664, 0.0136], ["N", 0.3271, 0.9994, 0.0135], ["N", 0.1606, 0.1659, 0.0142], ["N", 0.3327, 0.4998, 0.0142], ["N", 0.4982, 0.8346, 0.0134], ["N", 0.4952, 0.3335, 0.0129], ["N", 0.6646, 0.6673, 0.0132], ["N", 0.8308, 0.0, 0.0139], ["N", 0.6616, 0.1677, 0.0142], ["N", 0.8281, 0.4994, 0.0131], ["N", 0.996, 0.8316, 0.0135], ["N", 0.9979, 0.3351, 0.0147], ["Ga", 0.1663, 0.6669, 0.0554], ["Ga", 0.3324, 0.9999, 0.0552], ["Ga", 0.1659, 0.1664, 0.0556], ["Ga", 0.3339, 0.4998, 0.0555], ["Ga", 0.5003, 0.8339, 0.0553], ["Ga", 0.4995, 0.3336, 0.0549], ["Ga", 0.6666, 0.6666, 0.0549], ["Ga", 0.8331, 0.9998, 0.0554], ["Ga", 0.6657, 0.1671, 0.0555], ["Ga", 0.8323, 0.5, 0.055], ["Ga", 0.9993, 0.8328, 0.0552], ["Ga", 0.0, 0.3338, 0.0558], ["N", 0.0, 0.5, 0.0691], ["N", 0.1667, 0.8333, 0.0691], ["N", 0.0, 0.0, 0.0691], ["N", 0.1667, 0.3333, 0.0691], ["N", 0.3333, 0.6667, 0.0691], ["N", 0.3333, 0.1667, 0.0691], ["N", 0.5, 0.5, 0.0691], ["N", 0.6667, 0.8333, 0.0691], ["N", 0.5, 0.0, 0.0691], ["N", 0.6667, 0.3333, 0.0691], ["N", 0.8333, 0.6667, 0.0691], ["N", 0.8333, 0.1667, 0.0691], ["Ga", 0.0, 0.5, 0.1109], ["Ga", 0.1667, 0.8333, 0.1109], ["Ga", 0.0, 0.0, 0.1109], ["Ga", 0.1667, 0.3333, 0.1109], ["Ga", 0.3333, 0.6667, 0.1109], ["Ga", 0.3333, 0.1667, 0.1109], ["Ga", 0.5, 0.5, 0.1109], ["Ga", 0.6667, 0.8333, 0.1109], ["Ga", 0.5, 0.0, 0.1109], ["Ga", 0.6667, 0.3333, 0.1109], ["Ga", 0.8333, 0.6667, 0.1109], ["Ga", 0.8333, 0.1667, 0.1109], ["N", 0.1667, 0.6667, 0.1245], ["N", 0.3333, 1.0, 0.1245], ["N", 0.1667, 0.1667, 0.1245], ["N", 0.3333, 0.5, 0.1245], ["N", 0.5, 0.8333, 0.1245], ["N", 0.5, 0.3333, 0.1245], ["N", 0.6667, 0.6667, 0.1245], ["N", 0.8333, 1.0, 0.1245], ["N", 0.6667, 0.1667, 0.1245], ["N", 0.8333, 0.5, 0.1245], ["N", 0.0, 0.8333, 0.1245], ["N", 1.0, 0.3333, 0.1245], ["Ga", 0.1667, 0.6667, 0.1663], ["Ga", 0.3333, 1.0, 0.1663], ["Ga", 0.1667, 0.1667, 0.1663], ["Ga", 0.3333, 0.5, 0.1663], ["Ga", 0.5, 0.8333, 0.1663], ["Ga", 0.5, 0.3333, 0.1663], ["Ga", 0.6667, 0.6667, 0.1663], ["Ga", 0.8333, 1.0, 0.1663], ["Ga", 0.6667, 0.1667, 0.1663], ["Ga", 0.8333, 0.5, 0.1663], ["Ga", 0.0, 0.8333, 0.1663], ["Ga", 1.0, 0.3333, 0.1663], ["N", 0.0, 0.5, 0.18], ["N", 0.1667, 0.8333, 0.18], ["N", 0.0, 0.0, 0.18], ["N", 0.1667, 0.3333, 0.18], ["N", 0.3333, 0.6667, 0.18], ["N", 0.3333, 0.1667, 0.18], ["N", 0.5, 0.5, 0.18], ["N", 0.6667, 0.8333, 0.18], ["N", 0.5, 0.0, 0.18], ["N", 0.6667, 0.3333, 0.18], ["N", 0.8333, 0.6667, 0.18], ["N", 0.8333, 0.1667, 0.18], ["Ga", 0.0, 0.5, 0.2217], ["Ga", 0.1667, 0.8333, 0.2217], ["Ga", 0.0, 0.0, 0.2217], ["Ga", 0.1667, 0.3333, 0.2217], ["Ga", 0.3333, 0.6667, 0.2217], ["Ga", 0.3333, 0.1667, 0.2217], ["Ga", 0.5, 0.5, 0.2217], ["Ga", 0.6667, 0.8333, 0.2217], ["Ga", 0.5, 0.0, 0.2217], ["Ga", 0.6667, 0.3333, 0.2217], ["Ga", 0.8333, 0.6667, 0.2217], ["Ga", 0.8333, 0.1667, 0.2217], ["N", 0.1667, 0.6667, 0.2354], ["N", 0.3333, 1.0, 0.2354], ["N", 0.1667, 0.1667, 0.2354], ["N", 0.3333, 0.5, 0.2354], ["N", 0.5, 0.8333, 0.2354], ["N", 0.5, 0.3333, 0.2354], ["N", 0.6667, 0.6667, 0.2354], ["N", 0.8333, 1.0, 0.2354], ["N", 0.6667, 0.1667, 0.2354], ["N", 0.8333, 0.5, 0.2354], ["N", 0.0, 0.8333, 0.2354], ["N", 1.0, 0.3333, 0.2354], ["H", 0.3333, 1.0, 0.2572], ["H", 0.1667, 0.1667, 0.2572], ["H", 0.3333, 0.5, 0.2572], ["H", 0.5, 0.8333, 0.2572], ["H", 0.6667, 0.6667, 0.2572], ["H", 0.6667, 0.1667, 0.2572], ["H", 0.8333, 0.5, 0.2572], ["H", 0.0, 0.8333, 0.2572], ["H", 1.0, 0.3333, 0.2572], ["Zr", 0.9881, 0.1483, 0.6638], ["O", 0.1353, 0.4862, 0.8601], ["Zr", 0.323, 0.0086, 0.9427], ["O", 0.9568, 0.7938, 0.9069], ["Zr", 0.1931, 0.7121, 0.6636], ["O", 0.8424, 0.4531, 0.8029], ["O", 0.5506, 0.2459, 0.7806], ["Tm", 0.6254, 0.55, 0.7045], ["O", 0.3848, 0.0545, 0.9026], ["O", 0.6852, 0.4567, 0.7398], ["O", 0.6745, 0.9943, 0.6889], ["O", 0.2637, 0.0951, 0.7294], ["Zr", 0.6165, 0.5727, 0.8354], ["Zr", 0.7943, 0.292, 0.9356], ["Zr", 0.1958, 0.6953, 0.7726], ["Zr", 0.4073, 0.2856, 0.7967], ["Zr", 0.3118, 0.6397, 0.8775], ["O", 0.1029, 0.955, 0.8452], ["Zr", 0.9158, 0.1564, 0.7681], ["O", 0.2694, 0.2625, 0.8393], ["O", 0.0249, 0.5355, 0.637], ["O", 0.5449, 0.3558, 0.8337], ["O", 0.1571, 0.3372, 0.9623], ["O", 0.7133, 0.3367, 0.6395], ["O", 0.5194, 0.3667, 0.8987], ["O", 0.3661, 0.8118, 0.6912], ["O", 0.9081, 0.9914, 0.7971], ["O", 0.9905, 0.3156, 0.9163], ["O", 0.6266, 0.6742, 0.7387], ["O", 0.0762, 0.7846, 0.7918], ["O", 0.8366, 0.6741, 0.9588], ["O", 0.228, 0.0896, 0.7937], ["Zr", 0.5289, 0.8283, 0.6688], ["O", 0.8867, 0.0198, 0.9105], ["Zr", 0.5064, 0.9863, 0.8818], ["O", 0.4804, 0.4905, 0.6393], ["O", 0.6209, 0.7306, 0.6843], ["O", 0.7704, 0.3644, 0.696], ["Zr", 0.1075, 0.9391, 0.7596], ["O", 0.475, 0.0067, 0.9617], ["Tm", 0.8465, 0.6009, 0.769], ["O", 0.907, 0.2438, 0.6878], ["O", 0.5934, 0.7936, 0.8006], ["Zr", 0.9962, 0.6632, 0.9324], ["O", 0.4303, 0.4861, 0.8078], ["O", 0.665, 0.0214, 0.8562], ["O", 0.4205, 0.376, 0.7], ["O", 0.8098, 0.583, 0.8509], ["O", 0.6851, 0.6084, 0.7956], ["O", 0.218, 0.848, 0.7436], ["Zr", 0.9346, 0.7812, 0.8631], ["Zr", 0.7001, 0.1698, 0.6699], ["O", 0.6583, 0.34, 0.9593], ["Zr", 0.3431, 0.9781, 0.7117], ["O", 0.8216, 0.1819, 0.9637], ["O", 0.4945, 0.0399, 0.743], ["O", 0.3425, 0.175, 0.6393], ["Tm", 0.679, 0.2585, 0.8189], ["Zr", 0.4933, 0.6849, 0.9355], ["O", 0.7243, 0.096, 0.8], ["O", 0.1561, 0.8631, 0.6865], ["O", 0.9959, 0.5034, 0.9607], ["O", 0.9376, 0.9671, 0.6875], ["Zr", 0.9671, 0.4068, 0.7205], ["Tm", 0.8632, 0.1785, 0.8788], ["O", 0.8428, 0.3249, 0.8515], ["O", 0.3507, 0.8228, 0.8586], ["O", 0.1411, 0.5687, 0.8078], ["Zr", 0.1541, 0.4879, 0.9372], ["O", 0.8378, 0.1518, 0.6373], ["Zr", 0.8306, 0.8532, 0.9334], ["O", 0.0442, 0.0919, 0.7483], ["Zr", 0.8614, 0.509, 0.6628], ["Tm", 0.2316, 0.4446, 0.8244], ["O", 0.3755, 0.3779, 0.7602], ["Zr", 0.6279, 0.2533, 0.7354], ["Zr", 0.5121, 0.6188, 0.7732], ["O", 0.7471, 0.9904, 0.7504], ["O", 0.511, 0.5161, 0.9592], ["Zr", 0.3363, 0.3238, 0.66], ["O", 0.0815, 0.3336, 0.7391], ["O", 0.3475, 0.6998, 0.6395], ["O", 0.8226, 0.4887, 0.9174], ["O", 0.6849, 0.1544, 0.9055], ["O", 0.016, 0.5608, 0.7504], ["O", 0.4175, 0.0798, 0.8483], ["O", 0.3276, 0.6474, 0.9622], ["Zr", 0.6362, 0.4822, 0.9301], ["O", 0.1626, 0.2399, 0.6886], ["O", 0.9179, 0.8032, 0.7462], ["Zr", 0.972, 0.5185, 0.8366], ["O", 0.9924, 0.9897, 0.6358], ["O", 0.8554, 0.6669, 0.6365], ["O", 0.1437, 0.8221, 0.636], ["O", 0.0464, 0.5614, 0.689], ["O", 0.0732, 0.2668, 0.8011], ["O", 0.9308, 0.0789, 0.85], ["Zr", 0.9851, 0.8405, 0.6649], ["Zr", 0.3709, 0.216, 0.8741], ["O", 0.1447, 0.6402, 0.9127], ["O", 0.5282, 0.1486, 0.695], ["O", 0.8444, 0.6556, 0.6878], ["O", 0.9847, 0.9883, 0.9609], ["O", 0.0793, 0.7208, 0.8525], ["O", 0.759, 0.785, 0.8482], ["O", 0.3511, 0.8759, 0.7978], ["O", 0.1569, 0.3023, 0.6377], ["O", 0.2137, 0.1697, 0.899], ["O", 0.2963, 0.1521, 0.961], ["Tm", 0.7883, 0.8745, 0.7215], ["O", 0.4757, 0.8139, 0.9059], ["Zr", 0.0806, 0.1049, 0.8227], ["Zr", 0.2258, 0.2604, 0.7297], ["Zr", 0.7469, 0.9435, 0.8254], ["O", 0.664, 0.8289, 0.9601], ["O", 0.381, 0.6944, 0.7628], ["O", 0.3237, 0.529, 0.9131], ["Zr", 0.2483, 0.8912, 0.8307], ["Tm", 0.0848, 0.1667, 0.9317], ["O", 0.1536, 0.8272, 0.9592], ["Tm", 0.5454, 0.9334, 0.7736], ["O", 0.8076, 0.2638, 0.7473], ["O", 0.4316, 0.5914, 0.8554], ["O", 0.6573, 0.6722, 0.9154], ["O", 0.5522, 0.9967, 0.6402]]}, "definitions": "The barrier for holes is the channel's valence edge less the insulator's, and that for electrons is the insulator's conduction edge less the channel's. By our own rule, the glass's valence edge passes over one filled level for every 20 anions, which in oxides usually puts it 0.2 to 0.7 eV under the highest, and with nitrogen can put it further. Its conduction edge passes over up to as many empty levels that are spread over fewer than ten atoms.", "run_times": ["r²SCAN and HSE06 on the channel's crystal in our DFT code (4 atoms): 11 s on 16 vCPUs (Intel Xeon).", "melt, quench and vibrations of the glass with PET-MAD, 6 runs (87 atoms): 1,314 to 1,833 s each on 4 vCPUs (AMD EPYC).", "r²SCAN relaxation of the glass in our DFT code, 6 runs (87 atoms): 133 to 498 s each on 16 vCPUs (AMD EPYC, Intel Xeon).", "levels of the glass in our DFT code, once with HSE06 and twice with dielectric-dependent PBE0, 6 runs (87 atoms): 138 to 390 s each on 16 vCPUs (AMD EPYC, Intel Xeon).", "melt and quench of the insulator on the channel with PET-MAD, 10 runs (293 atoms): 1,322 to 3,260 s each on 16 vCPUs (AMD EPYC).", "r²SCAN relaxation of the stack in our DFT code, 10 runs (383 atoms): 284 to 742 s each on 16 vCPUs (AMD EPYC, Intel Xeon)."]}